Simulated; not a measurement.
{"formula": "HfCo4B", "space_group": "P6/mmm", "property": "orbital make-up of the electronic states", "method": {"name": "r²SCAN, with Löwdin's projections of the states", "program": "our DFT code", "known_error": "In our tests on 61 crystals, our DFT code and VASP agreed within 0.05 eV on a centre and 1 point on a share nine times in ten, but another choice of orbitals often changes a share by 10 to 60% of itself, and typically moves a centre by 0.1 eV, or by 0.3 for an early metal's d and 0.7 for a metal's p."}, "notes": ["Our DFT code projects the states on free atoms' orbitals, made orthogonal by Löwdin's method, and our own script averages over energy, so counts and shares are approximate.", "A shell's centre is the mean energy of the middle 80% of its filled states, over all its element's atoms, and its marks are the means around their 10% and 90% points. Its count includes its share of the bonds, so a formally empty shell has one too.", "Energies are from the Fermi level, and states are counted down to −12 eV, or −17 for Hf 5d and B 2p. A shell may have gaps between its marks, so its centre is a mean and needn't be a level. Weight in a distant band can pull a mark far out, and the centre too.", "Densities of states are of both spins, and are converged to about 5%, except beside narrow peaks and in dips. Those at the Fermi level are averaged over about 0.1 eV, so beside a steep edge they take in its tail.", "The rest of the states lies in shells that aren't named, such as most elements' outer s, or in no orbital, as between the atoms. Most metals' empty p shells aren't projected on, so their neighbours' counts and shares take in part of that weight.", "These states are calculated without spin–orbit coupling, which would split Hf 5d.", "The remaining notes are on the crystal's structure and ground state.", "r²SCAN puts the magnetic metals Cr, Fe and Co too low in energy beside many of their compounds, so one that has been made can seem unstable, most of all where that element is among its competing phases.", "r²SCAN can give a metal moments that are too large, or that the real one lacks, and can choose the wrong order."], "caution": "The crystal's structure or ground state is in some doubt; see the notes after the results.", "structure": {"cell": {"a": 4.819, "c": 6.796}, "sites": [["Hf", "1a", 0, 0, 0], ["Hf", "1b", 0, 0, 0.5], ["Co", "2c", "1/3", "2/3", 0], ["Co", "6i", 0.5, 0, 0.2844], ["B", "2d", "1/3", "2/3", 0.5]], "relaxed_in": "r²SCAN", "starting_structure": "a calculated one from the Alexandria database"}, "values": {"filled_shells": {"Hf 5d": {"electrons_per_atom": 3.0, "centre_eV": -2.97, "lower_mark_eV": -6.2, "upper_mark_eV": -0.7}, "Co 3d": {"electrons_per_atom": 7.8, "centre_eV": -2.64, "lower_mark_eV": -4.8, "upper_mark_eV": -0.7}, "B 2p": {"electrons_per_atom": 2.7, "centre_eV": -4.66, "lower_mark_eV": -7.3, "upper_mark_eV": -1.6}}, "states_at_the_fermi_level_per_eV_per_atom": 0.96, "mean_states_per_eV_per_atom_in_ranges_from_the_fermi_level": {"−1.5 to 0 eV": 0.91, "−0.3 to 0 eV": 0.91, "0 to 0.3 eV": 0.98, "0 to 1.5 eV": 0.8}, "shares_at_the_fermi_level_percent": {"Co 3d": 85, "Hf 5d": 7, "B 2p": 3, "the rest": 5}, "states_at_the_fermi_level_per_eV_per_atom_of_its_element": {"Hf 5d": 0.43, "Co 3d": 1.23, "B 2p": 0.15}}, "ground_state": {"method": "r²SCAN", "program": "our DFT code", "energy_above_hull_meV_per_atom": 127, "magnetic_order": "antiferromagnetic"}, "notes_on_the_results": {"notes": ["Within 1.5 eV of the Fermi level the density of states, per eV and atom and averaged over about 0.1 eV, is highest (1.18) at the lower end of that range. Within 1.5 eV of the Fermi level it is lowest (0.57) at +1.20 eV.", "The remaining notes are on the crystal's structure and ground state.", "In its magnetic order, a distortion shifts atoms by up to 0.06 Å, which is averaged out in the structure that is given."]}, "run_times": {"this_property": ["Our DFT code, r²SCAN single point with density of states (48 atoms, 243 k-points, 768-point k-mesh for the density of states, spin-polarised): 11 min on 16 vCPUs (Intel Xeon)."]}}